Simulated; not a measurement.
{"formula": "Ni2Rh2GeSi", "space_group": "P4mm", "property": "Bader charges", "method": {"name": "r²SCAN, with Bader's analysis of the density", "program": "our DFT code", "known_error": "In our tests on over 100 crystals, our DFT code's and VASP's mean charges of an element differed by 0.01 e in the median, and by about 0.3 e at most, in perchlorates, where our DFT code's match a calculation with all the electrons."}, "notes": ["Sites are numbered by element in the order of the structure's list, and are given only where an element's atoms differ by 0.05 e or more.", "A Bader charge is not an oxidation state: in a salt it's usually smaller, and in an alloy it also counts how the atoms share the space.", "Our own script averages the atoms' charges, and gives any maximum of the density on a bond between two like atoms of a non-metal or metalloid to those atoms.", "Electrons between the atoms, as in an electride, count as an atom's unless the density has a maximum there."], "caution": "The crystal's structure or ground state is in some doubt; see the notes after the results.", "values": {"mean_charges_e": {"Ni": -0.14, "Rh": -0.39, "Ge": 0.28, "Si": 0.77}, "charges_of_unlike_sites_e": {"Rh1": -0.35, "Rh2": -0.42}, "mean_basin_volumes_Å3": {"Ni": 10.6, "Rh": 15.9, "Ge": 12.2, "Si": 9.8}}, "structure": {"cell": {"a": 3.495, "c": 6.142}, "sites": [["Ni", "2c", 0.5, 0, 0], ["Rh", "1a", 0, 0, 0.3405], ["Rh", "1b", 0.5, 0.5, 0.6279], ["Ge", "1a", 0, 0, 0.7366], ["Si", "1b", 0.5, 0.5, 0.2475]], "relaxed_in": "r²SCAN", "starting_structure": "a calculated one from the Open Quantum Materials Database"}, "ground_state": {"method": "r²SCAN", "program": "our DFT code", "energy_above_hull_meV_per_atom": 34, "magnetic_order": "none"}, "notes_on_the_results": {"notes": ["The remaining notes are on the crystal's structure and ground state.", "Another structure of this formula, one built by analogy with a form of Mn₂Ni₂GeSi, in space group Pmc2_1, lies 32 meV per atom below the crystal."]}, "run_times": {"this_property": ["Our DFT code, r²SCAN single point with Bader charges (6 atoms, 1,152 k-points): 27 s on 4 vCPUs (AMD EPYC)."]}}